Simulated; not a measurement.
{"formula": "BaSbTe3", "space_group": "P2_12_12_1", "property": "refractive index and optical absorption", "method": {"name": "r²SCAN+rVV10 by independent particles, moved to HSE06's gap, without excitons, local fields, phonons or spin–orbit coupling", "program": "dft", "known_error": "In our tests on 54 crystals with direct gaps over 1.2 eV, it missed the refractive index measured below the gap by 3% on average, while Abbe numbers were about a quarter too high, and absorption near the edge was often only half the measured."}, "notes": ["If p, d or f levels of Sb and Te form a band edge, spin–orbit coupling mixes them, which can brighten a weak or forbidden transition, though not one that parity forbids, and can shrink the spread between polarisations.", "Coordinates of k are in the reciprocal axes of the conventional cell.", "The remaining notes are on the crystal's structure and ground state.", "Without spin–orbit coupling, a narrow gap in r²SCAN+rVV10 of a compound of Sb, Te, Hg or Tl can be too wide as well as too narrow."], "caution": "Some of these results are doubtful; see the notes after them.", "values": {"refractive_index_at_long_wavelengths": 4.26, "electronic_permittivity": 18.1, "refractive_index_at_589_nm": 3.75, "refractive_index_at_589_nm_by_polarisation": {"along a": 3.73, "along b": 4.14, "along c": 3.86}, "birefringence_at_long_wavelengths": 1.191, "birefringence_at_589_nm": 0.416, "abbe_number": null, "onset_of_direct_absorption_at_1_per_μm_eV": 0.98, "onset_above_band_gap_eV": 0.31, "onset_of_direct_absorption_at_10_per_μm_eV": 1.2, "direct_absorption_at_589_nm_per_μm": 54, "efficiency_of_an_ideal_solar_cell_0.5_μm_thick_by_direct_absorption_percent": 17.6}, "structure": {"cell": {"a": 4.582, "b": 17.072, "c": 18.172}, "sites": [["Ba", "4a", 0.234, 0.1045, 0.4047], ["Ba", "4a", 0.2397, 0.9591, 0.1671], ["Sb", "4a", 0.219, 0.2828, 0.8007], ["Sb", "4a", 0.2245, 0.3687, 0.0287], ["Te", "4a", 0.1935, 0.7111, 0.807], ["Te", "4a", 0.2066, 0.2364, 0.5595], ["Te", "4a", 0.223, 0.8228, 0.5927], ["Te", "4a", 0.237, 0.898, 0.3682], ["Te", "4a", 0.2369, 0.4342, 0.7319], ["Te", "4a", 0.2462, 0.4741, 0.4743]], "relaxed_in": "r²SCAN+rVV10", "starting_structure": "a measured one from the Crystallography Open Database"}, "ground_state": {"method": "r²SCAN+rVV10", "program": "dft", "energy_above_hull_meV_per_atom": 0, "magnetic_order": "none"}, "notes_on_the_results": {"notes": ["Every transition is moved up by 0.22 eV, which makes the least direct gap 0.85 eV, as in HSE06. The band gap in HSE06 is 0.66 eV, and without phonons nothing is absorbed between the two.", "The transition across r²SCAN+rVV10's least direct gap, at a point near k = (0, 0, 0.48), is weak: its Kane energy 2|p|²/m is 0.41 eV, as a mean over polarisations (0.02 along a, 0.24 along b and 0.98 along c). Several states lie at each end, and the Kane energy is summed over those at one end. The first transition at that point whose mean Kane energy is 1 eV or more lies 0.30 eV higher.", "Some polarisation reaches 1 per μm at 0.93 eV, and at 1.07 eV all of them do, a spread of 0.14 eV. By axis, it is first reached at 0.99 eV along a, 1.07 eV along b and 0.93 eV along c.", "Up to 8 eV, the mean ε₂, smoothed by 0.1 eV, has peaks of 24 at 1.4 eV and 7.2 at 5.6 eV.", "Light of 589 nm lies above the direct gap, so the index there is the real part of a complex one, which we haven't tested and which can change fast with the wavelength. The mean index doesn't rise from 656 nm to 486, where it is 3.97 and 3.34, so it has no Abbe number.", "Sunlight (AM1.5G) offers 61.1 mA/cm² above the band gap of 0.66 eV, of which a film 500 nm thick on a mirror, with no reflection at its front, absorbs 49.9 by direct transitions. With only the radiative loss of a perfect absorber with that gap, a film's efficiency would be 17.6%.", "Spin–orbit coupling, which is left out, narrows the least direct gap by 0.15 eV, and may move the onsets by as much.", "The onsets share the error of HSE06's gap. In our tests on 27 semiconductors to which it gave under 1 eV, HSE06 missed the measured gap by 0.2 eV on average."]}, "run_times": {"this_property": ["HSE06 single point with band energies (40 atoms, 4 k-points, bands at 10 k-points): 4.8 min on 32 vCPUs (AMD EPYC).", "r²SCAN+rVV10 single point with independent-particle optics (40 atoms, 28 k-points, 14-point k-mesh for the optics, 572 bands, k·p interpolation between the k-points): 4.1 min on 16 vCPUs (AMD EPYC).", "r²SCAN+rVV10 single point with independent-particle optics (40 atoms, 28 k-points, 1 k-point for the optics, 107 empty bands): 4.0 min on 16 vCPUs (AMD EPYC).", "Together these used 4.7 vCPU-hours."]}}